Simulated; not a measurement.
{"formula": "Ba2Cu3O5", "space_group": "Immm", "property": "a calculation that gave no result", "of": {"calculation": "the phonons' Boltzmann equation", "settings": {"functional": "r2SCAN", "temperature": 300, "grain": 100}}, "method": {"name": "the phonons' Boltzmann equation, for the crystal as relaxed in r²SCAN", "program": "dft"}, "notes": ["The remaining notes are on the crystal's structure and ground state.", "Without a U, r²SCAN can turn an insulating oxide or halide with moments into a metal.", "r²SCAN can give a metal moments that are too large, or that the real one lacks, and can choose the wrong order."], "caution": "The crystal's structure or ground state is in some doubt; see the notes after the results.", "structure": {"cell": {"a": 3.775, "b": 3.98, "c": 18.369}, "sites": [["Ba", "4i", 0, 0, 0.3907], ["Cu", "2a", 0, 0, 0], ["Cu", "4i", 0, 0, 0.2216], ["O", "2d", 0.5, 0, 0.5], ["O", "4i", 0, 0, 0.103], ["O", "4j", 0.5, 0, 0.2547]], "relaxed_in": "r²SCAN", "starting_structure": "a calculated one from the Open Quantum Materials Database"}, "ground_state": {"method": "r²SCAN", "program": "dft", "energy_above_hull_meV_per_atom": 53, "magnetic_order": "antiferromagnetic"}, "notes_on_the_results": {"notes": ["The conductivity isn't settled, since in 1 of the first 2 pairs of displaced supercells the electrons settled with other magnetic moments than the crystal's at rest. The supercells have other k-points and another smearing than the ground state, which can change a metal's moments too.", "The remaining notes are on the crystal's structure and ground state.", "Another structure of this formula, one built by analogy in space group Cmmm, lies 24 meV per atom below the crystal."]}, "run_times": {"this_calculation": ["Drawing of randomly displaced supercells: 2 s on 4 vCPUs (AMD EPYC).", "r²SCAN single point, 4 runs (spin-polarised): from 2.2 min (60 atoms, 3×3×3 k-mesh) to 8.7 min (100 atoms, 18 k-points) on 16 vCPUs (AMD EPYC), summing to 18 min.", "Together these used 4.7 vCPU-hours."]}}